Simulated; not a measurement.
{"formula": "La5Fe2Bi", "space_group": "Fmmm", "property": "orbital make-up of the electronic states", "method": {"name": "r²SCAN, with Löwdin's projections of the states", "program": "our DFT code", "known_error": "In our tests on 61 crystals, our DFT code and VASP agreed within 0.05 eV on a centre and 1 point on a share nine times in ten, but another choice of orbitals often changes a share by 10 to 60% of itself, and typically moves a centre by 0.1 eV, or by 0.3 for an early metal's d and 0.7 for a metal's p."}, "notes": ["Our DFT code projects the states on free atoms' orbitals, made orthogonal by Löwdin's method, and our own script averages over energy, so counts and shares are approximate.", "A shell's centre is the mean energy of the middle 80% of its filled states, over all its element's atoms, and its marks are the means around their 10% and 90% points. Its count includes its share of the bonds, so a formally empty shell has one too.", "Energies are from the Fermi level, and states are counted down to −12 eV, or −17 for La 5d, Bi 6s and Bi 6p. A shell may have gaps between its marks, so its centre is a mean and needn't be a level. Weight in a distant band can pull a mark far out, and the centre too.", "Densities of states are of both spins, and are converged to about 5%, except beside narrow peaks and in dips. Those at the Fermi level are averaged over about 0.1 eV, so beside a steep edge they take in its tail.", "The rest of the states lies in shells that aren't named, such as most elements' outer s, or in no orbital, as between the atoms. Most metals' empty p shells aren't projected on, so their neighbours' counts and shares take in part of that weight.", "The d shell of La is wide enough to take in part of the neighbours' states, so its weight in the filled states and at the Fermi level can be too high.", "The f shell of La is empty in the free atom, so its count is mixed in from other states, and its weight in the filled states and at the Fermi level depends much on the projection.", "These states are calculated without spin–orbit coupling, which would split Bi 6p.", "The remaining notes are on the crystal's structure and ground state.", "r²SCAN puts the magnetic metals Cr, Fe and Co too low in energy beside many of their compounds, so one that has been made can seem unstable, most of all where that element is among its competing phases.", "r²SCAN can give a metal moments that are too large, or that the real one lacks, and can choose the wrong order."], "caution": "The crystal's structure or ground state is in some doubt; see the notes after the results.", "values": {"filled_shells": {"La 5d": {"electrons_per_atom": 2.3, "centre_eV": -1.53, "lower_mark_eV": -3.3, "upper_mark_eV": -0.4}, "La 4f": {"electrons_per_atom": 0.2, "centre_eV": -1.09, "lower_mark_eV": -2.8, "upper_mark_eV": -0.3}, "Fe 3d": {"electrons_per_atom": 6.7, "centre_eV": -2.41, "lower_mark_eV": -3.4, "upper_mark_eV": -0.7}, "Bi 6s": {"electrons_per_atom": 1.6, "centre_eV": -10.97, "lower_mark_eV": -11.1, "upper_mark_eV": -10.6}, "Bi 6p": {"electrons_per_atom": 3.7, "centre_eV": -2.59, "lower_mark_eV": -3.3, "upper_mark_eV": -1.3}}, "states_at_the_fermi_level_per_eV_per_atom": 0.61, "mean_states_per_eV_per_atom_in_ranges_from_the_fermi_level": {"−1.5 to 0 eV": 1.11, "−0.3 to 0 eV": 0.47, "0 to 0.3 eV": 0.94, "0 to 1.5 eV": 1.48}, "shares_at_the_fermi_level_percent": {"La 5d": 63, "Fe 3d": 15, "La 4f": 6, "Bi 6p": 2, "the rest": 14}, "states_at_the_fermi_level_per_eV_per_atom_of_its_element": {"La 5d": 0.61, "La 4f": 0.056, "Fe 3d": 0.37, "Bi 6s": 0.01, "Bi 6p": 0.082}}, "structure": {"cell": {"a": 11.469, "b": 11.614, "c": 14.637}, "sites": [["La", "8e", 0.25, 0.25, 0], ["La", "16m", 0, 0.1596, 0.1277], ["La", "16n", 0.1627, 0, 0.3563], ["Fe", "8g", 0.1463, 0, 0], ["Fe", "8h", 0, 0.392, 0], ["Bi", "8f", 0.25, 0.25, 0.25]], "relaxed_in": "r²SCAN", "starting_structure": "a guess, made by putting other elements into a known structure and scaling its cell"}, "ground_state": {"method": "r²SCAN", "program": "our DFT code", "energy_above_hull_meV_per_atom": 131, "magnetic_order": "antiferromagnetic"}, "notes_on_the_results": {"notes": ["Within 1.5 eV of the Fermi level the density of states, per eV and atom and averaged over about 0.1 eV, is highest (1.93) at +1.25 eV. Within 1.5 eV of the Fermi level it is lowest (0.45) at −0.15 eV.", "The remaining notes are on the crystal's structure and ground state.", "The crystal's relaxation began in space group I4/mcm with 16 atoms in the primitive cell, and didn't keep that symmetry.", "Started from a learned potential's guess instead, DFT relaxes the crystal into another form, with space group I4/mcm and 30.50 Å³ per atom, which is 8 meV per atom lower, and which the energy above the hull doesn't count."]}, "run_times": {"this_property": ["Our DFT code, r²SCAN single point with density of states (32 atoms, 48 k-points, 384-point k-mesh for the density of states, spin-polarised): 6.6 min on 16 vCPUs (AMD EPYC)."]}}